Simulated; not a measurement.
{"formula": "CoNbO4", "space_group": "C2/m", "property": "point defect", "of": {"defect": "O vacancy", "site": ["O", "4i", 0.2635, 0, 0.6384]}, "method": {"name": "r²SCAN supercell at one k-point, searched from several starting structures in PBEsol, corrected for its size, and set against HSE06's band edges", "program": "VASP 6.6.1, with our DFT code for the band edges and the permittivity, and pydefect 0.10.1 for the correction", "known_error": "Seven anion vacancies' levels were 0.6 eV from measured ones on average; formation energies were 0.5 eV off for Schottky and Frenkel pairs, nearly all in halides, and a like calculation of neutral oxygen vacancies was 0.8 eV off."}, "notes": ["The remaining notes are on the crystal's structure and ground state.", "The gap in r²SCAN is typically 20 to 30% too narrow, by our tests."], "caution": "Some of these results are doubtful; see the notes after them.", "structure": {"cell": {"a": 12.076, "b": 3.794, "c": 6.447, "beta": 107.84}, "sites": [["Co", "4i", 0.2047, 0, 0.3278], ["Nb", "4i", 0.1048, 0, 0.7371], ["O", "4i", 0.0571, 0, 0.3623], ["O", "4i", 0.1438, 0, 0.0272], ["O", "4i", 0.2635, 0, 0.6384], ["O", "4i", 0.3582, 0, 0.3021]], "relaxed_in": "r²SCAN", "starting_structure": "a measured one from the Crystallography Open Database"}, "values": {"host_band_gap_eV": 3.37, "stable_charges": [1, 0], "further_charges_may_be_stable": true, "transition_levels": [{"charges": "+1/0", "above_valence_band_eV": 2.29, "below_conduction_band_eV": 1.07}], "formation_energy_with_fermi_level_at_valence_band_top_eV": {"+1": 0.69, "0": 2.98}, "formation_energy_with_fermi_level_in_mid_gap_eV": 2.38, "growth_for_these_energies": {"chemical_potentials_from_elements_at_0_K_eV": {"O": -0.78}, "in_equilibrium_with": ["the phases into which the crystal would decompose, in its place", "solid Co₂O₃ (structure by analogy)", "solid Co₃O₄ from the Materials Project"]}, "unpaired_electrons": {"+1": 1, "0": 0}, "capture_of_a_carrier": {"charge_before": 0, "captures": "hole", "zero_phonon_line_eV": 2.29, "relaxation_energy_eV": 0.41, "mean_phonon_energy_meV": 45, "huang_rhys_factor": 9.1, "classical_barrier_to_nonradiative_capture_eV": 2.16, "emission_peak_if_radiative_eV": 1.88, "emission_width_at_300_K_eV": 0.38}}, "ground_state": {"method": "r²SCAN", "program": "our DFT code", "energy_above_hull_meV_per_atom": 38, "magnetic_order": "none"}, "notes_on_the_results": {"notes": ["Charges from +2 to 0 were calculated, in a supercell of 96 atoms whose images lie 10.0 Å apart. There, at one mean-value k-point, away from Γ, VASP relaxed seven defect structures with PBEsol, and then, with r²SCAN, the best at each charge that the defect held. A relaxation stops, often at its first step in the second functional, once it is predicted to gain under 4 meV more in the first or 8 meV in the second, and that gain is counted. One that runs out of steps may have up to 50 meV left. The size correction (after Kumagai and Oba) uses a static permittivity of 8.9 to 18.2 by axis. Of three sites it is on the one that is lowest at a charge of +2, by 0.25 and 1.02 eV in PBEsol. Its other charges were started only there, and on another site its levels may differ. Of the four sites that O has, only three were calculated.", "Aligned by the mean electrostatic potential, HSE06's valence-band top lies 1.46 eV below r²SCAN's, and its conduction-band bottom 0.80 eV above r²SCAN's, whose gap is 1.11 eV with the supercell's settings. Unless it is said below, a deep level stays put while those edges move, so its depth changes by that edge's shift.", "At a charge of +1, with one unpaired electron and 56% of the atoms' spin on two Co, its 3 nearest Co (at first 1.91 to 1.93 Å away) move by under 0.05 Å on average, and its nearest Nb (at first 2.20 Å away) moves about 0.1 Å outwards. At a charge of 0, its 3 nearest Co (at first 1.91 to 1.93 Å away) move about 0.05 Å inwards, and its nearest Nb (at first 2.20 Å away) moves about 0.1 Å outwards.", "By these energies the crystal can't form from O₂ at 1000 K and 1 bar (−1.10 eV for O), so, of the growths that its competing phases allow, the one that needs the least of that gas is taken, whether or not it is the best. These energies put the crystal 38 meV per atom above its competing phases of other formulas, so it is taken as level with them, which narrows the chemical potentials' range or fixes them.", "At a charge of 0 the defect can capture a hole from the valence-band top, which frees 2.29 eV. The atoms then move, by 1.1 amu^½ Å in mass-weighted distance, and give 0.41 eV to phonons, so the emission peaks at 1.88 eV. Of that relaxation, 0.10 eV is the correction for the cell's size, mostly for the ions' polarisation beyond it. The motion and its forces are only those within the cell. By the forces that set off that motion, the phonons' mean energy is 45 meV, and so the Huang–Rhys factor is 9.1. That makes the band 0.32 eV wide at half its height in the cold, and 0.38 eV at 300 K. The two states' parabolas cross 2.2 eV up, which is the classical barrier to capture without light. Any error in HSE06's gap passes into these energies. Stiff modes rule the phonons' mean energy, so the Huang–Rhys factor is a lower bound. In our tests in GaN, this method's emission peaks were 0.15 to 0.9 eV too low.", "No run was made at a negative charge, since the search stops where PBEsol shows no level of the defect's own for more electrons, so such a state isn't ruled out.", "A separate search, for the crystal's doping limits, found this defect lower, with a formation energy at the valence-band top of −0.82 eV at a charge of +2, though perhaps on another site. So a stable charge or a level may be missing or wrong here.", "The host's Co may turn high-spin beside a defect, which wasn't sought, so lower states may have been missed. HSE06 may make the gap of a non-magnetic compound of Co far too wide, as it does pyrite's by over 1 eV, so levels may lie nearer one edge or both than is given. The edges' error also passes into the formation energies of charged states, and of those with a shallow or localised carrier.", "The remaining notes are on the crystal's structure and ground state.", "Learned potentials relaxed some other structures of this formula and put them higher, and DFT didn't calculate them, so one may still be lower."]}, "run_times": {"this_property": ["Our DFT code, r²SCAN single point (12 atoms, 72 k-points): 6 s on 4 vCPUs (AMD EPYC).", "Our DFT code, HSE06 single point with band energies (12 atoms, 135 k-points, bands at 4 k-points): 2.2 min on 16 vCPUs (AMD EPYC).", "Our DFT code, r²SCAN single point with band energies (12 atoms, 128 k-points, bands at 4 k-points): 12 s on 4 vCPUs (AMD EPYC).", "Our DFT code, r²SCAN DFPT Γ-point phonons, permittivity and Born charges with their ground state (12 atoms, 160 k-points, further k-points of its own for the field's response): 1.7 min on 16 vCPUs (AMD EPYC).", "pydefect, finite-size charge corrections, 8 runs: 2 to 4 s each on 4 vCPUs, summing to 24 s.", "Its runs, timed or not, include those on the perfect crystal, and any on an element, but not those behind its hull of competing phases."]}}